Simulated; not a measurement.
{"formula": "PdRhO3", "space_group": "Cmmm", "property": "Bader charges", "method": {"name": "r²SCAN, with Bader's analysis of the density", "program": "our DFT code", "known_error": "In our tests on over 100 crystals, our DFT code's and VASP's mean charges of an element differed by 0.01 e in the median, and by about 0.3 e at most, in perchlorates, where our DFT code's match a calculation with all the electrons."}, "notes": ["A Bader charge is not an oxidation state: in a salt it's usually smaller, and in an alloy it also counts how the atoms share the space.", "Our own script averages the atoms' charges, and gives any maximum of the density on a bond between two like atoms of a non-metal or metalloid to those atoms.", "Electrons between the atoms, as in an electride, count as an atom's unless the density has a maximum there.", "The remaining notes are on the crystal's structure and ground state.", "Without a U, r²SCAN can turn an insulating oxide or halide with moments into a metal.", "r²SCAN can give a metal moments that are too large, or that the real one lacks, and can choose the wrong order."], "structure": {"cell": {"a": 7.304, "b": 9.996, "c": 3.066}, "sites": [["Pd", "2a", 0, 0, 0], ["Pd", "2b", 0.5, 0, 0], ["Rh", "4f", 0.25, 0.25, 0.5], ["O", "4j", 0, 0.1441, 0.5], ["O", "8p", 0.1883, 0.3642, 0]], "relaxed_in": "r²SCAN", "starting_structure": "a calculated one from the Alexandria database"}, "values": {"mean_charges_e": {"Pd": 1.09, "Rh": 1.55, "O": -0.88}, "mean_basin_volumes_Å3": {"Pd": 14.3, "Rh": 11.5, "O": 10.0}}, "ground_state": {"method": "r²SCAN", "program": "our DFT code", "energy_above_hull_meV_per_atom": 82, "magnetic_order": "antiferromagnetic"}, "run_times": {"this_property": ["Our DFT code, r²SCAN single point with Bader charges (10 atoms, 784 k-points, spin-polarised): 71 s on 16 vCPUs (Intel Xeon)."]}}